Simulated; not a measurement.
{"formula": "Ba(BrO3)2", "space_group": "C2/c", "property": "orbital make-up of the electronic states", "method": {"name": "r²SCAN, with Löwdin's projections of the states", "program": "our DFT code", "known_error": "In our tests on 61 crystals, our DFT code and VASP agreed within 0.05 eV on a centre and 1 point on a share nine times in ten, but another choice of orbitals often changes a share by 10 to 60% of itself, and typically moves a centre by 0.1 eV, or by 0.3 for an early metal's d and 0.7 for a metal's p."}, "notes": ["Our DFT code projects the states on free atoms' orbitals, made orthogonal by Löwdin's method, and our own script averages over energy, so counts and shares are approximate.", "A shell's centre is the mean energy of the middle 80% of its filled states, over all its element's atoms, and its marks are the means around their 10% and 90% points. Its count includes its share of the bonds, so a formally empty shell has one too.", "What a shell has below the lowest energy that is counted, as in the 2s bands of N, O and F, is left out, so its count can be short.", "Energies are from the valence-band top, and states are counted down to −12 eV, or −17 for Ba 5p. A shell may have gaps between its marks, so its centre is a mean and needn't be a level. Weight in a distant band can pull a mark far out, and the centre too.", "The shares of the highest filled and the lowest empty state are means over any states that are degenerate with them. Those within 0.3 eV can differ, since a flatter band nearby can outweigh that state.", "The rest of the states lies in shells that aren't named, such as most elements' outer s, or in no orbital, as between the atoms. Most metals' empty p shells aren't projected on, so their neighbours' counts and shares take in part of that weight.", "The empty d shell of Ba is projected on for the shares, and not for the counts.", "The d shell of Ba is wide enough to take in part of the neighbours' states, so its weight in the filled states can be too high.", "These states are calculated without spin–orbit coupling, which would split Ba 5p and Br 4p.", "The remaining notes are on the crystal's structure and ground state.", "The gap in r²SCAN is typically 20 to 30% too narrow, by our tests."], "values": {"filled_shells": {"Ba 5p": {"electrons_per_atom": 6.0, "centre_eV": -9.7, "lower_mark_eV": -9.9, "upper_mark_eV": -8.7}, "Br 4p": {"electrons_per_atom": 2.4, "centre_eV": -5.58, "lower_mark_eV": -7.3, "upper_mark_eV": -3.2}, "O 2p": {"electrons_per_atom": 4.8, "centre_eV": -1.84, "lower_mark_eV": -5.8, "upper_mark_eV": -0.2}}, "shares_within_0.3_eV_of_the_valence_band_top_percent": {"O 2p": 89, "Br 4p": 4, "Ba 5d": 1, "the rest": 6}, "shares_within_0.3_eV_of_the_conduction_band_bottom_percent": {"Br 4p": 46, "O 2p": 35, "Ba 5d": 4, "the rest": 15}, "shares_of_the_highest_filled_state_percent": {"O 2p": 83, "Br 4p": 7, "Ba 5d": 1, "the rest": 9}, "shares_of_the_lowest_empty_state_percent": {"Br 4p": 49, "O 2p": 34, "Ba 5d": 3, "the rest": 14}}, "structure": {"cell": {"a": 12.352, "b": 7.994, "c": 8.582, "beta": 129.47}, "sites": [["Ba", "4e", 0, 0.1473, 0.25], ["Br", "8f", 0.1908, 0.4864, 0.6863], ["O", "8f", 0.0975, 0.3397, 0.087], ["O", "8f", 0.1435, 0.052, 0.6505], ["O", "8f", 0.1894, 0.4055, 0.5059]], "relaxed_in": "r²SCAN", "starting_structure": "a measured one from the Crystallography Open Database"}, "ground_state": {"method": "r²SCAN", "program": "our DFT code", "energy_above_hull_meV_per_atom": 119, "magnetic_order": "none"}, "notes_on_the_results": {"notes": ["The highest energy at which Ba 5p holds most of the states is −9.38 eV, and the next band begins 3.00 eV above that."]}, "run_times": {"this_property": ["Our DFT code, r²SCAN single point with density of states, 2 runs (18 atoms, 5×5×5 k-mesh, 10×10×10 k-mesh for the density of states): 53 to 56 s each on 16 vCPUs (AMD EPYC).", "Of these, the runs added for the analysis of the shells (methods run: r²SCAN) used 15 vCPU-minutes.", "Of these, the runs added for the analysis of the band edges (methods run: r²SCAN) used 14 vCPU-minutes.", "A calculation may also rest on runs that weren't added for it."]}}